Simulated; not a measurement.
{"formula": "Ca2TiPt4Si3", "space_group": "P-4m2", "property": "orbital make-up of the electronic states", "method": {"name": "r²SCAN, with Löwdin's projections of the states", "program": "our DFT code", "known_error": "In our tests on 61 crystals, our DFT code and VASP agreed within 0.05 eV on a centre and 1 point on a share nine times in ten, but another choice of orbitals often changes a share by 10 to 60% of itself, and typically moves a centre by 0.1 eV, or by 0.3 for an early metal's d and 0.7 for a metal's p."}, "notes": ["Our DFT code projects the states on free atoms' orbitals, made orthogonal by Löwdin's method, and our own script averages over energy, so counts and shares are approximate.", "A shell's centre is the mean energy of the middle 80% of its filled states, over all its element's atoms, and its marks are the means around their 10% and 90% points. Its count includes its share of the bonds, so a formally empty shell has one too.", "Energies are from the Fermi level, and states are counted down to −12 eV, or −17 for Ti 3d and Si 3p. A shell may have gaps between its marks, so its centre is a mean and needn't be a level. Weight in a distant band can pull a mark far out, and the centre too.", "Densities of states are of both spins, and are converged to about 5%, except beside narrow peaks and in dips. Those at the Fermi level are averaged over about 0.1 eV, so beside a steep edge they take in its tail.", "The rest of the states lies in shells that aren't named, such as most elements' outer s, or in no orbital, as between the atoms. Most metals' empty p shells aren't projected on, so their neighbours' counts and shares take in part of that weight.", "The empty d shell of Ca is projected on for the shares, and not for the counts.", "The d shell of Ca is wide enough to take in part of the neighbours' states, so its weight at the Fermi level can be too high.", "These states are calculated without spin–orbit coupling, which would split Pt 5d."], "structure": {"cell": {"a": 4.086, "c": 10.598}, "sites": [["Ca", "2g", 0, 0.5, 0.2575], ["Ti", "1a", 0, 0, 0], ["Pt", "1c", 0.5, 0.5, 0.5], ["Pt", "1d", 0, 0, 0.5], ["Pt", "2g", 0, 0.5, 0.8579], ["Si", "1b", 0.5, 0.5, 0], ["Si", "2g", 0, 0.5, 0.6327]], "relaxed_in": "r²SCAN", "starting_structure": "a calculated one from the Alexandria database"}, "values": {"filled_shells": {"Ti 3d": {"electrons_per_atom": 2.9, "centre_eV": -2.34, "lower_mark_eV": -5.3, "upper_mark_eV": -0.2}, "Pt 5d": {"electrons_per_atom": 9.0, "centre_eV": -4.36, "lower_mark_eV": -6.2, "upper_mark_eV": -2.5}, "Si 3p": {"electrons_per_atom": 3.2, "centre_eV": -3.92, "lower_mark_eV": -6.6, "upper_mark_eV": -0.6}}, "states_at_the_fermi_level_per_eV_per_atom": 0.65, "mean_states_per_eV_per_atom_in_ranges_from_the_fermi_level": {"−1.5 to 0 eV": 0.46, "−0.3 to 0 eV": 0.56, "0 to 0.3 eV": 0.68, "0 to 1.5 eV": 0.47}, "shares_at_the_fermi_level_percent": {"Pt 5d": 27, "Ti 3d": 24, "Si 3p": 23, "Ca 3d": 11, "the rest": 16}, "states_at_the_fermi_level_per_eV_per_atom_of_its_element": {"Ca 3d": 0.36, "Ti 3d": 1.56, "Pt 5d": 0.43, "Si 3p": 0.49}}, "ground_state": {"method": "r²SCAN", "program": "our DFT code", "energy_above_hull_meV_per_atom": 48, "magnetic_order": "none"}, "notes_on_the_results": {"notes": ["Within 1.5 eV of the Fermi level the density of states, per eV and atom and averaged over about 0.1 eV, is highest (0.86) at the upper end of that range. Within 1.5 eV of the Fermi level it is lowest (0.27) at +1.05 eV."]}, "run_times": {"this_property": ["Our DFT code, r²SCAN single point with density of states, 2 runs (10 atoms, 324 k-points, 1,792-point k-mesh for the density of states): 19 to 24 s each on 16 vCPUs (AMD EPYC).", "Of these, the runs added for the analysis of the shells (methods run: r²SCAN) used 6.4 vCPU-minutes.", "Of these, the runs added for the analysis of the Fermi level (methods run: r²SCAN) used 5.1 vCPU-minutes.", "A calculation may also rest on runs that weren't added for it."]}}